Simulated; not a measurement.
{"formula": "Sr3Pd2Au2Sn4", "space_group": "Immm", "property": "Mössbauer parameters", "of": {"nucleus": "119Sn"}, "method": {"name": "r²SCAN", "program": "dft", "known_error": "In our tests its isomer shifts missed 27 measured ones by 0.12 mm/s on average, and its splittings were typically a quarter off, and too large for tin(II)."}, "notes": ["The parameters are for atoms at rest. Velocities are for the γ ray of 23.87 keV. The splitting has the sign of eQVzz, for the excited level's tabulated quadrupole moment Q of −132 mb (Stone, IAEA, INDC(NDS)-0833, 2021). A site's number counts its element's sites in the structure's order.", "The isomer shift is against CaSnO₃ or SnO₂, from the density at the nucleus by a straight line that is fitted to the measured shifts of 27 sites. How well it ranks similar crystals hasn't been tested.", "Spin–orbit coupling is left out, which can move the gradients at and beside Au and Sn. In our tests it moved some heavy elements' by next to nothing, and Bi's in Bi₂Se₃ by over half."], "values": {"sites": {"Sn1": {"isomer_shift_mm_per_s": 1.89, "quadrupole_splitting_mm_per_s": -0.58, "Vzz_1e21_V_per_m2": 6.95, "asymmetry": 0.22, "Vzz_axis": "along c (towards a neighbouring Sn)"}, "Sn2": {"isomer_shift_mm_per_s": 1.77, "quadrupole_splitting_mm_per_s": 0.2, "Vzz_1e21_V_per_m2": -2.39, "asymmetry": 0.01, "Vzz_axis": "along a"}}, "mean_isomer_shift_mm_per_s": 1.83}, "structure": {"cell": {"a": 4.671, "b": 4.743, "c": 26.457}, "sites": [["Sr", "2a", 0, 0, 0], ["Sr", "4j", 0.5, 0, 0.3481], ["Pd", "4i", 0, 0, 0.2498], ["Au", "4j", 0.5, 0, 0.1007], ["Sn", "4i", 0, 0, 0.4469], ["Sn", "4j", 0.5, 0, 0.2032]], "relaxed_in": "r²SCAN", "starting_structure": "a calculated one from the Open Quantum Materials Database"}, "ground_state": {"method": "r²SCAN", "program": "dft", "energy_above_hull_meV_per_atom": 33, "magnetic_order": "none"}, "notes_on_the_results": {"notes": ["At Sn2, a coarser mesh of k-points changes the quadrupole splitting by 0.04 mm/s.", "By Löwdin's projections, Sn1's valence shell holds 1.38 s and 3.09 p electrons, of which the p orbital along the axis of Vzz holds 0.90 electrons, and the two across it 1.10 each on average; Sn2's valence shell holds 1.38 s and 2.94 p electrons, of which the p orbital along the axis of Vzz holds 1.01 electrons, and the two across it 0.97 each on average. These counts move charge from anions to cations, so they compare only between sites with like neighbours, and to about 0.03 electron. In our tests such counts followed large changes of a gradient, but not always those of about 10%. In a few test crystals an s electron was worth about +3.6 mm/s of shift, and a p electron −0.4."]}, "run_times": {"this_property": ["r²SCAN single point with electric field gradients (11 atoms, 675 k-points): 22 s on 16 vCPUs (AMD EPYC).", "r²SCAN single point with electric field gradients (11 atoms, 324 k-points): 43 s on 4 vCPUs (Intel Xeon).", "r²SCAN single point (11 atoms, 324 k-points): 69 s on 4 vCPUs (Intel Xeon).", "Together these used 13 vCPU-minutes."]}}